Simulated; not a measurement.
{"material": "amorphous Ta₀.₉Zr₀.₁O₂.₄₅ on 4H-SiC", "family": "amorphous insulators on GaN and silicon carbide", "design": {"channel": "4H-SiC", "host": "Ta", "guest": "Zr", "share": 0.1, "nitrogen": 0}, "what": "one cell of amorphous Ta₀.₉Zr₀.₁O₂.₄₅", "formula": "Ta26Zr3O71", "method": "Quenched from the melt with the learned potential PET-MAD, which also gave the vibrations, and relaxed with its cell in r²SCAN (our DFT code). The gap with vibrations is from one snapshot, so its difference from the gap at rest is noisy. A gap is at Γ. It passes over one filled level for every 20 anions, and up to as many empty ones that are spread over fewer than ten atoms. The optical permittivity is from r²SCAN in VASP.", "check_against_measurements": {"summary": "Barriers for holes were compared with 18 photoemission values from three groups, mostly of simple oxides on GaN. A change of insulator within one group's values was 0.63 eV off, against 1.03 eV for predicting no change, but among the metal oxides alone it was hardly better than predicting no change. Barriers for electrons failed the same check (1.6 eV off, no better than no change), and oxynitrides, the interface's own dipole and the other properties are unchecked.", "properties": {"barrier for holes": {"bar": "missed, with an error in a change of 0.63 eV, where 0.5 was allowed and predicting no change gives 1.03", "least_change_taken_as_resolved": "0.65 eV"}}, "failed": {"barrier for electrons": "an error in a change of 1.63 eV, against a bar of 0.50 and 1.60 for predicting no change"}}, "caveats": ["The hybrid's gaps of these glasses can miss those of real films by about 2 eV either way. Silica's is 9.9 eV against a measured 8.9 (Afanas'ev and Stesmans, 2000), and MgO's barriers on GaN are 2.3 eV for holes and 0.1 for electrons, against a measured 1.2 and 2.8 (Supardan and colleagues, 2019)."], "caution": "Some of these results are doubtful; see the notes after them.", "quench_ps": 13.8, "partly_crystallised": false, "density_g_cm3": 6.613, "optical_permittivity_zz": 3.835, "gap_ev": {"r2scan": 4.034, "hse06": 5.122, "dielectric_dependent_pbe0": 5.994, "dielectric_dependent_pbe0_with_vibrations": 5.582}, "cations": {"Ta": {"anions_around": 5.462, "median_bond_angstrom": 1.94}, "Zr": {"anions_around": 6.333, "median_bond_angstrom": 2.145}}, "largest_force_left_ev_angstrom": 0.047, "structure_from_learned_potential": {"lattice_angstrom": [[11.524, 0.0, 0.0], [0.0, 11.524, 0.0], [0.0, 0.0, 11.524]], "sites_fractional": [["O", 0.3023, 0.7274, 0.8778], ["Ta", 0.0156, 0.6295, 0.4719], ["Ta", 0.5264, 0.0729, 0.8518], ["O", 0.6066, 0.7085, 0.3904], ["Ta", 0.9078, 0.1776, 0.3694], ["O", 0.9657, 0.9044, 0.6355], ["O", 0.9133, 0.5265, 0.8683], ["Ta", 0.3327, 0.7598, 0.2474], ["O", 0.4341, 0.2293, 0.8461], ["O", 0.3601, 0.3244, 0.6409], ["Ta", 0.1299, 0.8953, 0.5915], ["O", 0.6499, 0.1465, 0.9252], ["O", 0.8157, 0.1017, 0.2619], ["O", 0.9923, 0.9326, 0.9624], ["O", 0.5494, 0.1311, 0.6972], ["Ta", 0.7283, 0.7924, 0.4623], ["O", 0.686, 0.6117, 0.7778], ["O", 0.4636, 0.417, 0.2895], ["Ta", 0.6235, 0.4008, 0.1845], ["O", 0.5783, 0.5716, 0.1974], ["O", 0.7082, 0.832, 0.6169], ["Ta", 0.6623, 0.7922, 0.7783], ["O", 0.4474, 0.54, 0.5326], ["O", 0.7929, 0.416, 0.6826], ["O", 0.2962, 0.3961, 0.9307], ["O", 0.1986, 0.7104, 0.1752], ["O", 0.0511, 0.7546, 0.8192], ["O", 0.9815, 0.6808, 0.0703], ["O", 0.6788, 0.7965, 0.1307], ["Ta", 0.095, 0.04, 0.0331], ["O", 0.5789, 0.4177, 0.7742], ["O", 0.158, 0.572, 0.9674], ["O", 0.4475, 0.7808, 0.134], ["O", 0.9947, 0.4574, 0.1305], ["O", 0.8703, 0.0553, 0.8098], ["O", 0.5709, 0.7553, 0.9166], ["Zr", 0.2069, 0.0582, 0.3395], ["O", 0.2114, 0.2291, 0.2999], ["Ta", 0.3319, 0.2478, 0.977], ["O", 0.391, 0.6427, 0.3396], ["O", 0.2058, 0.0102, 0.5121], ["O", 0.3903, 0.971, 0.8161], ["O", 0.9675, 0.1516, 0.0201], ["Zr", 0.2869, 0.4812, 0.5941], ["Ta", 0.4854, 0.1174, 0.1744], ["O", 0.8677, 0.7197, 0.45], ["O", 0.6037, 0.3247, 0.5619], ["Ta", 0.3142, 0.563, 0.8906], ["Ta", 0.5393, 0.5566, 0.3875], ["O", 0.8889, 0.482, 0.4472], ["Ta", 0.9525, 0.904, 0.8021], ["O", 0.8746, 0.8491, 0.1932], ["O", 0.288, 0.8915, 0.3213], ["Ta", 0.7562, 0.4026, 0.5326], ["O", 0.777, 0.0245, 0.0523], ["O", 0.5845, 0.9936, 0.1972], ["Ta", 0.7504, 0.958, 0.1966], ["O", 0.3827, 0.0936, 0.291], ["O", 0.4368, 0.0945, 0.0146], ["O", 0.438, 0.58, 0.9946], ["O", 0.1251, 0.9639, 0.7635], ["O", 0.1947, 0.1665, 0.9734], ["Ta", 0.3004, 0.3642, 0.2826], ["Ta", 0.554, 0.5731, 0.6791], ["O", 0.0281, 0.0839, 0.4043], ["O", 0.8208, 0.2503, 0.4883], ["Ta", 0.2609, 0.8783, 0.8288], ["O", 0.9699, 0.6114, 0.6402], ["Ta", 0.8289, 0.703, 0.1217], ["Ta", 0.8236, 0.1432, 0.9378], ["O", 0.3732, 0.2737, 0.1332], ["Ta", 0.0325, 0.5975, 0.7864], ["Ta", 0.1068, 0.5799, 0.1217], ["Ta", 0.9113, 0.4571, 0.2713], ["O", 0.1784, 0.5227, 0.7504], ["O", 0.7852, 0.3764, 0.1998], ["O", 0.8208, 0.8074, 0.8269], ["O", 0.6614, 0.4451, 0.3654], ["Ta", 0.564, 0.6829, 0.0611], ["O", 0.6334, 0.4134, 0.0252], ["O", 0.0349, 0.5823, 0.3084], ["Zr", 0.7473, 0.4606, 0.8781], ["O", 0.3936, 0.5435, 0.7435], ["O", 0.6232, 0.9452, 0.8162], ["O", 0.5897, 0.2384, 0.2025], ["O", 0.1184, 0.0208, 0.1886], ["Ta", 0.5083, 0.2903, 0.6892], ["O", 0.0909, 0.777, 0.4804], ["O", 0.7301, 0.6171, 0.0127], ["O", 0.2825, 0.4031, 0.4354], ["O", 0.6562, 0.5559, 0.5452], ["O", 0.1502, 0.5555, 0.5196], ["O", 0.2478, 0.8138, 0.6668], ["O", 0.8178, 0.6019, 0.2419], ["O", 0.7334, 0.922, 0.3723], ["O", 0.2215, 0.4715, 0.1911], ["O", 0.5259, 0.7294, 0.6862], ["O", 0.9796, 0.3081, 0.311], ["O", 0.8141, 0.3021, 0.9018], ["O", 0.2153, 0.9352, 0.9764]]}, "structure_after_r2scan": {"lattice_angstrom": [[11.626, -0.057, -0.005], [-0.057, 11.658, -0.072], [-0.005, -0.072, 11.327]], "sites_fractional": [["O", 0.298, 0.7279, 0.883], ["Ta", 0.0168, 0.6282, 0.4729], ["Ta", 0.5262, 0.0734, 0.8454], ["O", 0.6099, 0.7089, 0.3916], ["Ta", 0.9117, 0.1801, 0.3718], ["O", 0.9656, 0.9013, 0.6372], ["O", 0.9115, 0.5243, 0.8696], ["Ta", 0.3321, 0.7596, 0.2524], ["O", 0.4366, 0.2309, 0.8427], ["O", 0.3598, 0.3279, 0.6371], ["Ta", 0.1295, 0.8935, 0.5937], ["O", 0.6517, 0.142, 0.9204], ["O", 0.8209, 0.0978, 0.2658], ["O", 0.9962, 0.9346, 0.9648], ["O", 0.5457, 0.1328, 0.6897], ["Ta", 0.734, 0.7905, 0.462], ["O", 0.6839, 0.6122, 0.7809], ["O", 0.4614, 0.4198, 0.2893], ["Ta", 0.6195, 0.4001, 0.1845], ["O", 0.5779, 0.5707, 0.1988], ["O", 0.7148, 0.8265, 0.6198], ["Ta", 0.6612, 0.7926, 0.7814], ["O", 0.4487, 0.5372, 0.5342], ["O", 0.7864, 0.4203, 0.6835], ["O", 0.3012, 0.3983, 0.9315], ["O", 0.2037, 0.7005, 0.1765], ["O", 0.0439, 0.7514, 0.8204], ["O", 0.9826, 0.6773, 0.0714], ["O", 0.6786, 0.7943, 0.1378], ["Ta", 0.0978, 0.0459, 0.0318], ["O", 0.5745, 0.418, 0.7724], ["O", 0.1532, 0.5688, 0.9647], ["O", 0.4475, 0.7796, 0.1395], ["O", 0.9903, 0.4546, 0.1241], ["O", 0.8716, 0.0523, 0.8085], ["O", 0.571, 0.7595, 0.9216], ["Zr", 0.2089, 0.0587, 0.3427], ["O", 0.2181, 0.2277, 0.3052], ["Ta", 0.3337, 0.25, 0.9734], ["O", 0.3936, 0.6466, 0.3454], ["O", 0.2061, 0.0085, 0.5166], ["O", 0.3902, 0.9699, 0.8136], ["O", 0.9695, 0.1531, 0.0167], ["Zr", 0.2858, 0.4846, 0.5943], ["Ta", 0.4872, 0.1168, 0.1725], ["O", 0.8704, 0.7168, 0.4486], ["O", 0.6034, 0.325, 0.5567], ["Ta", 0.312, 0.5646, 0.8933], ["Ta", 0.5404, 0.5595, 0.3889], ["O", 0.8874, 0.4818, 0.4451], ["Ta", 0.9502, 0.9005, 0.8055], ["O", 0.8754, 0.8507, 0.1864], ["O", 0.2825, 0.8917, 0.3216], ["Ta", 0.7533, 0.4038, 0.5294], ["O", 0.78, 0.0266, 0.0515], ["O", 0.5885, 0.9975, 0.1926], ["Ta", 0.7525, 0.9575, 0.1967], ["O", 0.3829, 0.0881, 0.2871], ["O", 0.4385, 0.0972, 0.0099], ["O", 0.437, 0.5844, 0.996], ["O", 0.1253, 0.9586, 0.767], ["O", 0.1971, 0.1688, 0.9668], ["Ta", 0.3002, 0.3642, 0.2801], ["Ta", 0.5532, 0.5731, 0.6819], ["O", 0.0332, 0.0938, 0.4117], ["O", 0.8231, 0.2561, 0.4889], ["Ta", 0.2626, 0.8775, 0.8324], ["O", 0.9736, 0.6025, 0.6409], ["Ta", 0.8304, 0.7025, 0.1187], ["Ta", 0.8249, 0.1433, 0.9357], ["O", 0.3747, 0.2719, 0.1329], ["Ta", 0.0335, 0.5946, 0.7923], ["Ta", 0.1038, 0.5756, 0.1245], ["Ta", 0.9081, 0.4545, 0.2673], ["O", 0.1789, 0.524, 0.7496], ["O", 0.7806, 0.3763, 0.1984], ["O", 0.817, 0.8103, 0.839], ["O", 0.6595, 0.4466, 0.365], ["Ta", 0.5644, 0.6846, 0.0659], ["O", 0.6299, 0.4117, 0.0226], ["O", 0.0347, 0.5782, 0.3058], ["Zr", 0.7467, 0.4589, 0.8759], ["O", 0.3925, 0.5473, 0.7454], ["O", 0.6182, 0.9443, 0.8081], ["O", 0.5875, 0.2398, 0.2065], ["O", 0.1169, 0.0294, 0.1901], ["Ta", 0.5056, 0.2912, 0.6838], ["O", 0.0886, 0.7763, 0.4795], ["O", 0.7271, 0.617, 0.0127], ["O", 0.278, 0.4093, 0.4331], ["O", 0.6553, 0.5573, 0.5455], ["O", 0.1556, 0.5644, 0.517], ["O", 0.246, 0.8115, 0.6677], ["O", 0.8202, 0.602, 0.2392], ["O", 0.7379, 0.9198, 0.3729], ["O", 0.2173, 0.4636, 0.1851], ["O", 0.5273, 0.7285, 0.6875], ["O", 0.9781, 0.3085, 0.3053], ["O", 0.811, 0.3008, 0.8996], ["O", 0.2174, 0.9388, 0.9808]]}, "notes_on_the_results": {"known_limit": "Against 12 measured cases on GaN and SiC, ten of this method's conduction edges were within about 0.8 eV, as often high as low. MgO's was about 3 eV too low, and that of an oxide of Al and Ti 1.5 eV too high. So a change in the barrier for electrons between insulators was no better than predicting none. "}, "run_times": ["r²SCAN and HSE06 on the channel's crystal in our DFT code (8 atoms): 8 s on 16 vCPUs (Intel Xeon).", "melt, quench and vibrations of the glass with PET-MAD, 6 runs (100 atoms): 765 to 1,054 s each on 4 vCPUs (Intel Xeon).", "r²SCAN relaxation of the glass in our DFT code, 6 runs (100 atoms): 142 to 385 s each on 16 vCPUs (AMD EPYC, Intel Xeon).", "levels of the glass in our DFT code, once with HSE06 and twice with dielectric-dependent PBE0, 6 runs (100 atoms): 244 to 753 s each on 16 vCPUs (AMD EPYC, Intel Xeon).", "melt and quench of the insulator on the channel with PET-MAD, 10 runs (273 atoms): 821 to 1,779 s each on 16 vCPUs (AMD EPYC, Intel Xeon).", "r²SCAN relaxation of the stack in our DFT code, 10 runs (369 atoms): 221 to 533 s each on 16 vCPUs (AMD EPYC, Intel Xeon)."]}